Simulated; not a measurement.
{"material": "amorphous SiO₂/largely crystalline HfO₂ with an oxide layer of 50% Po and 50% Ti", "family": "dipole layers between amorphous silica and largely crystalline hafnia", "design": {"dopant": "Po", "codopant": "Ti", "share": 50}, "added_cations_1e14_per_cm2": {"Po": 3.63, "Ti": 3.63}, "method": "Learned potentials made this structure. NEP89 quenched the two films, and PET-MAD relaxed them, and then, with every mass set to 25 u, melted the middle of the stack at 5000 K, held it at 3200 K for 4.5 ps, cooled it to 1400 K in 9 ps and then to 100 K, and relaxed it. r²SCAN at 500 eV (PAW, Γ point, dipole correction) then relaxed it for up to 12 steps, towards 0.12 eV/Å. Atoms tagged 0 stayed where the potentials put them, and those tagged 2 moved as one body. The undoped stacks' and crystalline oxides' values were calculated beforehand in the DFT code, with the same PAW files. A threshold shift is the vacuum step of a blank, which is the same stack with a layer of HfO₂, less this stack's.", "check_against_measurements": "This method missed its check: for six elements, differences between mean shifts were 0.32 V off, where 0.25 was allowed and predicting no change gives 0.44. That supports a large change's direction, and not its size. The other quantities are unchecked. No measured shift was compared for Po. Measured with Ti alone, in other stacks: about +0.25 V for 1 nm of its oxide (Maeng et al., Applied Physics Letters 96, 082905, 2010).", "limits": "There is no silicon channel, gate metal or fixed charge, and the layer was put at the interface by hand. The potentials have no explicit long-range electrostatics. PET-MAD's energies favour large dipoles more than r²SCAN's do, so it probably exaggerates differences between layers. The slab's free faces can set its gap. The melt's height is fixed by an assumed volume for each oxide, which the added thickness mostly repeats.", "note": "This is one small glass. Its step scatters from glass to glass by 0.6 to 1.2 V, depending on the layer, so only the mean of many is a prediction. A state's shares are as the DFT code divides it among the atoms, and another division would give other shares.", "zero_of_the_shifts": "The blank only adds HfO₂ to HfO₂, which should shift nothing, yet its vacuum step lies 0.26 ± 0.05 V from that of the stack with no layer, for an unknown cause. So the zero of these shifts is unsure by about that much, and those from the blank were mostly more negative than the measured ones.", "threshold_shift_of_all_cells_V": {"mean": -0.823, "standard_error": 0.069, "cells": 125, "mean_from_the_stack_with_no_layer": -0.55}, "r2SCAN": {"vacuum_step_hafnia_less_silica_eV": 0.197, "slab_gap_eV": 2.281, "highest_filled_state_shares": {"O": 0.96, "Si": 0.0, "Hf": 0.04, "Po": 0.0, "Ti": 0.0}, "lowest_empty_state_shares": {"O": 0.25, "Si": 0.01, "Hf": 0.02, "Po": 0.05, "Ti": 0.67}, "threshold_shift_V": -2.019, "largest_force_left_eV_per_angstrom": 0.034, "dopants": {"Po": {"effective_coordination_number": 3.69, "oxygen_bond_angstrom": 2.071, "share_of_its_oxygens_on_Si": 0.2, "share_of_its_oxygens_on_Hf": 0.67}, "Ti": {"effective_coordination_number": 4.36, "oxygen_bond_angstrom": 1.863, "share_of_its_oxygens_on_Si": 0.28, "share_of_its_oxygens_on_Hf": 0.61}}, "Si_O_Si_bridges": 43, "oxygens_on_one_Si": 10, "O_O_bonds": 0}, "structure_from_the_learned_potentials": {"cell_angstrom": [10.5, 10.5, 29.0], "elements": "O O Si O O O O O O Si Si Si Si O O Si O Si O O O Si Si O O Si O O Si O O O O Si O Si Si O O Si O O O O O O O O Si O O O Si O O O O Si Si Si Si O Si Si O O O O O Si O O Hf O O Hf O Hf Hf O O O Hf Hf O O Hf O Hf O Hf O O O Hf O Hf O O O O O Hf O O O O O O O O O O O O O O O O Hf O O Hf Hf O O O Hf O O Hf Hf O O O Hf O O Hf Hf O Hf Hf Hf Po Ti O O O O O Ti O O Po Po O O Ti Po O O O Ti O O O O", "tags": "110010010100100011101110111010101001111001101001011001010110000100111010212121212121211122222212111112212222111211112111111211222211222212212122111111111111111111111111", "positions_angstrom": [[1.235, 4.113, 12.413], [4.208, 8.537, 9.805], [0.344, 5.976, 6.132], [9.718, 9.804, 5.321], [4.964, 2.277, 10.216], [4.152, 6.838, 7.819], [7.251, 0.693, 5.205], [9.459, 4.547, 10.66], [0.529, 8.757, 7.44], [6.773, 10.022, 11.286], [0.458, 9.596, 8.812], [3.5, 6.407, 6.392], [5.724, 5.096, 11.729], [6.832, 5.11, 6.682], [0.654, 3.058, 7.864], [5.507, 4.121, 6.551], [6.832, 10.299, 9.706], [9.395, 8.751, 11.154], [7.851, 5.75, 9.012], [6.113, 8.684, 7.825], [1.353, 2.167, 10.456], [4.531, 3.715, 9.563], [8.413, 5.773, 10.517], [4.323, 5.068, 5.935], [0.127, 8.783, 12.206], [2.921, 8.84, 10.753], [8.272, 9.704, 11.825], [5.189, 3.599, 8.059], [0.44, 2.06, 9.141], [5.562, 2.706, 5.679], [7.255, 5.565, 11.61], [8.28, 10.356, 7.408], [6.242, 0.874, 12.046], [6.818, 10.139, 8.092], [4.544, 0.043, 5.289], [2.178, 3.136, 11.467], [6.014, 2.358, 11.43], [5.94, 8.714, 11.72], [9.633, 9.33, 9.68], [5.759, 1.071, 5.842], [3.595, 9.379, 7.439], [5.562, 3.605, 12.412], [5.264, 5.018, 10.191], [9.48, 6.137, 7.062], [2.945, 2.201, 12.574], [8.721, 3.647, 7.412], [3.735, 7.748, 5.43], [1.687, 9.146, 9.765], [0.486, 8.895, 5.805], [9.457, 2.088, 9.766], [9.096, 7.175, 10.925], [1.92, 6.02, 6.61], [4.563, 8.34, 8.243], [9.442, 2.666, 12.495], [1.916, 9.595, 5.361], [3.055, 3.928, 10.292], [0.292, 7.362, 5.236], [5.734, 7.715, 12.973], [7.844, 6.103, 14.279], [8.717, 0.44, 5.937], [3.476, 9.358, 5.811], [0.119, 4.393, 5.654], [10.071, 3.192, 6.648], [8.982, 3.008, 10.989], [9.642, 1.796, 5.935], [0.574, 0.648, 8.436], [2.608, 7.494, 11.66], [3.218, 10.013, 11.81], [3.262, 1.803, 16.733], [8.234, 5.179, 7.549], [5.046, 6.276, 12.595], [5.866, 0.78, 7.438], [6.804, 5.959, 22.268], [4.727, 8.378, 14.016], [5.055, 7.072, 21.977], [5.046, 5.772, 16.231], [6.802, 4.586, 23.74], [5.01, 4.68, 19.566], [1.556, 3.295, 23.368], [0.994, 7.798, 14.708], [3.305, 4.586, 23.739], [10.33, 0.596, 20.122], [8.555, 8.545, 23.364], [10.26, 1.786, 18.436], [1.557, 9.8, 21.782], [4.475, 6.006, 18.147], [8.805, 4.667, 19.661], [10.345, 5.791, 20.194], [3.303, 5.959, 22.266], [3.304, 9.836, 23.74], [10.305, 0.712, 22.264], [10.304, 4.588, 23.741], [3.305, 2.145, 23.795], [6.805, 7.395, 23.793], [1.503, 9.62, 19.624], [1.556, 4.55, 21.784], [0.778, 9.685, 16.014], [5.564, 2.715, 19.145], [8.589, 6.416, 15.705], [3.558, 4.492, 15.789], [8.394, 3.04, 18.356], [8.553, 4.55, 21.785], [8.555, 3.295, 23.368], [7.222, 2.182, 16.29], [10.305, 2.147, 23.792], [3.304, 7.395, 23.791], [5.055, 1.824, 21.978], [10.305, 7.398, 23.792], [9.144, 3.23, 14.991], [7.689, 8.415, 18.404], [3.04, 8.459, 19.15], [8.553, 9.8, 21.78], [7.226, 7.423, 13.584], [1.083, 0.205, 17.806], [6.197, 7.53, 16.183], [10.479, 3.284, 19.779], [8.554, 7.075, 21.977], [3.238, 5.741, 20.211], [6.882, 5.4, 20.074], [6.922, 1.409, 18.352], [2.967, 0.633, 20.045], [0.86, 3.08, 17.281], [8.004, 4.232, 16.565], [6.804, 0.709, 22.268], [7.12, 9.869, 15.728], [10.352, 8.545, 19.672], [10.304, 9.838, 23.734], [1.556, 8.545, 23.364], [5.054, 9.797, 21.783], [1.556, 1.827, 21.977], [8.71, 9.627, 19.686], [1.564, 4.622, 19.644], [5.056, 4.548, 21.782], [6.805, 2.145, 23.794], [6.805, 9.836, 23.739], [5.055, 8.543, 23.366], [3.156, 3.449, 19.176], [8.554, 1.826, 21.976], [3.304, 0.71, 22.268], [0.164, 6.526, 16.526], [1.554, 7.075, 21.976], [3.863, 1.634, 18.624], [10.304, 5.96, 22.268], [5.056, 3.294, 23.366], [2.132, 3.08, 15.694], [3.224, 0.515, 13.34], [2.005, 0.001, 14.588], [6.314, 4.66, 17.41], [0.592, 5.039, 15.08], [4.718, 0.514, 14.351], [9.855, 0.593, 15.495], [7.846, 8.288, 16.666], [9.639, 8.491, 16.368], [5.301, 0.412, 17.808], [8.14, 1.252, 14.748], [1.002, 7.042, 12.862], [6.734, 5.046, 14.838], [8.742, 0.44, 18.076], [10.188, 4.079, 13.639], [4.982, 9.428, 15.798], [1.542, 5.763, 17.921], [9.085, 5.499, 13.366], [7.393, 2.889, 10.818], [2.917, 7.133, 17.971], [7.108, 0.516, 20.113], [3.681, 7.366, 16.298], [1.387, 8.101, 17.164], [9.298, 5.366, 17.741]]}, "structure_after_r2SCAN": {"cell_angstrom": [10.5, 10.5, 29.0], "elements": "O O Si O O O O O O Si Si Si Si O O Si O Si O O O Si Si O O Si O O Si O O O O Si O Si Si O O Si O O O O O O O O Si O O O Si O O O O Si Si Si Si O Si Si O O O O O Si O O Hf O O Hf O Hf Hf O O O Hf Hf O O Hf O Hf O Hf O O O Hf O Hf O O O O O Hf O O O O O O O O O O O O O O O O Hf O O Hf Hf O O O Hf O O Hf Hf O O O Hf O O Hf Hf O Hf Hf Hf Po Ti O O O O O Ti O O Po Po O O Ti Po O O O Ti O O O O", "tags": "110010010100100011101110111010101001111001101001011001010110000100111010212121212121211122222212111112212222111211112111111211222211222212212122111111111111111111111111", "positions_angstrom": [[1.422, 4.135, 12.339], [4.249, 8.56, 9.79], [0.344, 5.976, 6.132], [9.718, 9.804, 5.321], [5.087, 2.324, 10.228], [4.152, 6.838, 7.819], [7.251, 0.693, 5.205], [9.556, 4.578, 10.619], [0.529, 8.757, 7.44], [6.857, 10.045, 11.255], [0.458, 9.596, 8.812], [3.5, 6.407, 6.392], [5.83, 5.114, 11.787], [6.832, 5.11, 6.682], [0.654, 3.058, 7.864], [5.507, 4.121, 6.551], [6.886, 10.347, 9.684], [9.445, 8.763, 11.176], [7.87, 5.738, 9.018], [6.113, 8.684, 7.825], [1.474, 2.137, 10.423], [4.62, 3.744, 9.576], [8.484, 5.784, 10.509], [4.323, 5.068, 5.935], [0.171, 8.773, 12.231], [2.982, 8.91, 10.737], [8.355, 9.773, 11.824], [5.189, 3.599, 8.059], [0.501, 2.059, 9.147], [5.562, 2.706, 5.679], [7.368, 5.54, 11.633], [8.28, 10.356, 7.408], [6.293, 0.873, 12.025], [6.818, 10.139, 8.092], [4.544, 0.043, 5.289], [2.315, 3.124, 11.406], [6.111, 2.383, 11.46], [6.091, 8.67, 11.597], [9.654, 9.333, 9.688], [5.759, 1.071, 5.842], [3.595, 9.379, 7.439], [5.66, 3.621, 12.455], [5.332, 5.036, 10.254], [9.48, 6.137, 7.062], [3.14, 2.244, 12.508], [8.721, 3.647, 7.412], [3.735, 7.748, 5.43], [1.708, 9.169, 9.77], [0.486, 8.895, 5.805], [9.546, 2.104, 9.816], [9.13, 7.201, 10.892], [1.92, 6.02, 6.61], [4.563, 8.34, 8.243], [9.609, 2.741, 12.518], [1.916, 9.595, 5.361], [3.121, 3.929, 10.204], [0.292, 7.362, 5.236], [5.945, 7.771, 12.935], [8.151, 6.224, 14.204], [8.717, 0.44, 5.937], [3.476, 9.358, 5.811], [0.119, 4.393, 5.654], [10.071, 3.192, 6.648], [9.098, 3.051, 11.028], [9.642, 1.796, 5.935], [0.574, 0.648, 8.436], [2.732, 7.598, 11.687], [3.367, 10.108, 11.728], [3.753, 1.94, 16.609], [8.234, 5.179, 7.549], [5.209, 6.323, 12.669], [5.866, 0.78, 7.438], [7.304, 6.107, 22.165], [5.056, 8.582, 13.969], [5.555, 7.221, 21.874], [5.435, 5.95, 16.164], [7.303, 4.734, 23.637], [5.507, 4.839, 19.452], [2.057, 3.444, 23.265], [1.33, 7.894, 14.633], [3.806, 4.734, 23.636], [10.799, 0.747, 20.008], [9.056, 8.694, 23.261], [10.709, 1.94, 18.328], [2.058, 9.949, 21.678], [4.937, 6.215, 18.065], [9.297, 4.809, 19.58], [10.835, 5.937, 20.075], [3.804, 6.107, 22.162], [3.805, 9.984, 23.637], [10.805, 0.861, 22.161], [10.805, 4.737, 23.638], [3.806, 2.294, 23.692], [7.306, 7.543, 23.69], [1.962, 9.8, 19.556], [2.057, 4.698, 21.681], [1.135, 9.817, 15.985], [6.032, 2.848, 19.07], [8.947, 6.562, 15.588], [3.924, 4.694, 15.724], [8.839, 3.185, 18.258], [9.054, 4.699, 21.682], [9.056, 3.443, 23.264], [7.586, 2.314, 16.211], [10.805, 2.295, 23.689], [3.804, 7.543, 23.687], [5.555, 1.972, 21.874], [10.805, 7.546, 23.689], [9.513, 3.337, 14.978], [8.073, 8.585, 18.336], [3.483, 8.63, 19.065], [9.054, 9.948, 21.677], [7.469, 7.496, 13.479], [1.538, 0.364, 17.701], [6.596, 7.696, 16.096], [10.967, 3.432, 19.647], [9.055, 7.223, 21.873], [3.713, 5.899, 20.091], [7.373, 5.544, 19.953], [7.376, 1.539, 18.273], [3.438, 0.806, 19.927], [1.29, 3.189, 17.105], [8.375, 4.367, 16.505], [7.305, 0.858, 22.164], [7.512, 10.02, 15.611], [10.826, 8.702, 19.551], [10.804, 9.987, 23.63], [2.056, 8.694, 23.261], [5.555, 9.945, 21.68], [2.057, 1.975, 21.874], [9.184, 9.768, 19.597], [2.055, 4.784, 19.565], [5.556, 4.696, 21.679], [7.306, 2.293, 23.69], [7.306, 9.984, 23.636], [5.556, 8.691, 23.263], [3.626, 3.63, 18.982], [9.055, 1.974, 21.873], [3.805, 0.858, 22.165], [0.569, 6.655, 16.457], [2.055, 7.223, 21.872], [4.33, 1.809, 18.524], [10.804, 6.109, 22.165], [5.556, 3.442, 23.263], [2.616, 3.191, 15.601], [3.541, 0.576, 13.284], [2.379, 0.082, 14.562], [6.676, 4.774, 17.338], [0.919, 5.192, 14.925], [5.016, 0.668, 14.318], [10.235, 0.698, 15.35], [8.226, 8.449, 16.603], [10.03, 8.586, 16.346], [5.755, 0.532, 17.694], [8.5, 1.36, 14.695], [1.157, 7.097, 12.848], [7.078, 5.149, 14.779], [9.2, 0.575, 17.956], [10.46, 4.187, 13.617], [5.361, 9.607, 15.766], [1.979, 5.888, 17.806], [9.362, 5.618, 13.26], [7.511, 2.9, 10.9], [3.334, 7.292, 17.919], [7.595, 0.657, 20.014], [4.104, 7.58, 16.246], [1.798, 8.233, 17.08], [9.7, 5.52, 17.633]]}, "run_times": ["melt and quench of 2 cells with the learned potential PET-MAD, 64 runs (168 atoms): 2,137 to 4,847 s each on 4 vCPUs (AMD EPYC, Intel Xeon).", "r²SCAN relaxation, 127 runs (168 atoms): 443 to 2,405 s each on 16 vCPUs (AMD EPYC, Intel Xeon).", "HSE06 single point, 4 runs (168 atoms): 873 to 1,854 s each on 16 vCPUs (AMD EPYC, Intel Xeon)."]}